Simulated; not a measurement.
{"formula": "ZnAl2S4", "space_group": "P-42m", "property": "Bader charges", "method": {"name": "r²SCAN, with Bader's analysis of the density", "program": "our DFT code", "known_error": "In our tests on over 100 crystals, our DFT code's and VASP's mean charges of an element differed by 0.01 e in the median, and by about 0.3 e at most, in perchlorates, where our DFT code's match a calculation with all the electrons."}, "notes": ["A Bader charge is not an oxidation state: in a salt it's usually smaller, and in an alloy it also counts how the atoms share the space.", "Our own script averages the atoms' charges, and gives any maximum of the density on a bond between two like atoms of a non-metal or metalloid to those atoms.", "The remaining notes are on the crystal's structure and ground state.", "The gap in r²SCAN is typically 20 to 30% too narrow, by our tests."], "structure": {"cell": {"a": 5.178, "c": 5.374}, "sites": [["Zn", "1a", 0, 0, 0], ["Al", "2f", 0.5, 0, 0.5], ["S", "4n", 0.2607, 0.2607, 0.2507]], "relaxed_in": "r²SCAN", "starting_structure": "a calculated one from the Alexandria database"}, "values": {"mean_charges_e": {"Zn": 0.97, "Al": 2.34, "S": -1.41}, "mean_basin_volumes_Å3": {"Zn": 13.1, "Al": 5.3, "S": 30.1}}, "ground_state": {"method": "r²SCAN", "program": "our DFT code", "energy_above_hull_meV_per_atom": 16, "magnetic_order": "none"}, "notes_on_the_results": {"notes": ["The remaining notes are on the crystal's structure and ground state.", "The crystal lies 16 meV per atom above another structure of this formula, a measured one (COD 2310489) in space group Fd-3m."]}, "run_times": {"this_property": ["Our DFT code, r²SCAN single point with Bader charges (7 atoms, 250 k-points): 23 s on 4 vCPUs (Intel Xeon)."]}}